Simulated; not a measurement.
{"property": "migration barrier of a dopant or an impurity", "host": "Si2N2O", "host_structure": "orthorhombic", "guest": "B", "defect": "interstitial B", "charge": -1, "unpaired_electrons": 0, "choice_of_charge": "A rough first look in r²SCAN tried the charges +3, +1 and −1. This one was taken as the lowest of those over part of the gap. It needn't be the stable one at a given Fermi level.", "definition": "The highest point of the lowest path that was found on which the guest can travel without end in at least one direction, counted from the defect's lowest form (a form is a relaxed local minimum), at a fixed charge and spin. As for diffusion in equilibrium, the path needn't pass through that form, though a guest that starts there has to get out of it first. The guest may take a host atom's site while that atom stays beside it (within 3.3 Å for the lowest form, unless the path has a lower one, and about 4.7 Å on the way, or 0.3 Å more in the larger cell). It leaves out the energy to form the defect, and any trapping at others.", "method": "Plane-wave PAW DFT in our DFT code, on the host's r²SCAN lattice, with the supercell fixed and all atoms free. Forms were relaxed from many starts and joined by climbing-image elastic bands, in r²SCAN at 420 eV, in 80 sites with one mean-value k-point. The search then went on from its low forms and hops in 240 sites with the Γ point. In all it took 223 relaxations and 213 bands in r²SCAN. r²SCAN's barrier is from single points on the deciding structures, at 520 eV with one mean-value k-point. HSE06's adds to each of those the change from r²SCAN to HSE06 in the 80-site cell, where both relaxed the forms and the bands. HSE06 had no search of its own. The barrier has no spin polarisation. Single points at 420 eV, with the searches' k-points, then tested the lowest form and the highest saddle against r²SCAN's triplet and, if that lay under 2.5 eV above, against a start with opposite spins. Warnings about magnetism can come from those. A charged cell has a uniform background, and no correction, which would nearly cancel in a barrier. There is no zero-point, thermal, spin–orbit or added dispersion term.", "known_errors": "Against measured barriers of interstitials, r²SCAN missed 13 in covalent semiconductors, mostly silicon, by 0.11 eV on average (at worst 0.75 too low); 5 of H, Li and He in TiO₂, SnO₂ and In₂O₃ by 0.42 eV on average (at worst 1.15 too low); and 10 loosely measured ones, most in nitrides, by 0.43 eV on average (at worst 1.15 too low). HSE06 did about as well. None was of a halogen or in HfO₂, ZrO₂ or Al₂O₃, and a measured barrier can include trapping or be along a harder direction. The search can miss a lower form or path. A second one, with other random starts and twice the effort, moved 3 of 97 barriers by over 0.1 eV. VASP, on the same structures, came within 0.02 eV of 18 r²SCAN barriers of closed-shell defects in hosts with a gap, on average, and 0.11 at worst.", "migration_barrier_eV": {"r2SCAN": 3.39, "HSE06": 3.4}, "r2SCAN_barrier_is_for_travel": "within the (0 0 1) plane", "directions": {"about": "These are r²SCAN's as relaxed, and those by extent count from form A. Directions and planes are in the conventional cell, and stand for their equivalents, which together may span more dimensions than one path does. All but the lowest had a lighter search, and so are upper bounds.", "r2SCAN_barriers_by_extent_of_travel_eV": {"within the (0 0 1) plane": 3.39, "in all three dimensions": 3.63}}, "path": {"about": "Structures and energies here are r²SCAN's as relaxed, before the final single points, and energies count from form A. A letter stands for all of a form's copies by symmetry, and a hop may be taken either way. Up to five of the lowest forms are listed, with those on the path. Other atoms than those named may lie well off their sites.", "forms": {"A": {"r2SCAN_energy_eV": 0.0, "is": "B 0.6 Å from a site of O, with a displaced O atom 1.3 Å from it. Nearest to the guest are 1 O at 1.30 Å and 2 Si at 1.96 Å."}, "B": {"r2SCAN_energy_eV": 1.17, "is": "B 0.8 Å from a site of O, with a displaced O atom 1.3 Å from it. Nearest to the guest are 1 O at 1.30 Å and 2 Si at 1.94 Å."}, "C": {"r2SCAN_energy_eV": 1.27, "is": "B 0.6 Å from a site of N, with a displaced N atom 1.4 Å from it. Nearest to the guest are 1 N at 1.40 Å and 2 Si at 1.90 to 1.98 Å."}, "D": {"r2SCAN_energy_eV": 1.27, "is": "B between the sites, with a displaced O atom 1.3 Å from it. Nearest to the guest are 1 O at 1.31 Å, 1 N at 1.50 Å and 1 Si at 1.92 Å."}, "E": {"r2SCAN_energy_eV": 1.5, "is": "B 0.6 Å from a site of N, with a displaced N atom 1.4 Å from it. Nearest to the guest are 1 N at 1.40 Å and 2 Si at 1.94 to 2.00 Å."}, "F": {"r2SCAN_energy_eV": 1.64, "is": "B 0.4 Å from a site of N, with a displaced N atom 1.4 Å from it. Nearest to the guest are 1 N at 1.38 Å and 2 Si at 1.89 to 1.90 Å."}, "G": {"r2SCAN_energy_eV": 2.92, "is": "B between the sites. Nearest to the guest are 1 N at 1.57 Å and 1 Si at 1.97 Å."}, "H": {"r2SCAN_energy_eV": 3.16, "is": "B 1.0 Å from a site of N. Nearest to the guest are 1 N at 1.42 Å and 2 Si at 1.86 to 1.90 Å."}}, "hops": [{"hop": 1, "between": ["C", "G"], "largest_moves": "B by 1.7 Å and N by 1.3 Å", "r2SCAN_energies_along_it_eV": [1.27, 1.66, 2.3, 2.78, 3.11, 2.92]}, {"hop": 2, "between": ["G", "H"], "largest_moves": "B by 1.7 Å", "r2SCAN_energies_along_it_eV": [2.92, 3.13, 3.39, 3.26, 3.23, 3.21, 3.16], "is_the_highest": true}, {"hop": 3, "between": ["H", "F"], "largest_moves": "N by 1.4 Å and B by 0.6 Å", "r2SCAN_energies_along_it_eV": [3.16, 3.22, 2.66, 1.95, 1.64]}, {"hop": 4, "between": ["F", "C"], "largest_moves": "N by 1.0 Å", "r2SCAN_energies_along_it_eV": [1.64, 1.74, 1.97, 1.51, 1.27]}], "a_sequence_of_hops_that_repeats": [1, 2, 3, 4], "at_the_highest_saddle": "Nearest to the guest are 2 N at 2.00 to 2.04 Å, 1 Si at 2.05 Å and 2 Si at 2.27 to 2.45 Å.", "r2SCAN_top_of_the_lowest_path_found_that_passes_through_A_as_relaxed_eV": 3.69}, "r2SCAN_as_relaxed_by_sites_in_the_supercell_eV": {"80": 3.37, "240": 3.39, "80, for the larger cell's form and saddle": 3.37}, "structures": {"about": "The cells are the host's r²SCAN ones. The atoms are those within 4.5 Å of the guest, in Å from it, as r²SCAN relaxed them. The saddle needn't lie beside the lowest form.", "space_group": "Cmc2_1 (36)", "conventional_cell_ang": [[8.884, 0.0, 0.0], [0.0, 5.501, 0.0], [0.0, 0.0, 4.856]], "supercell_ang": [[8.884, 11.003, 0.0], [8.884, -11.003, 0.0], [8.884, 0.0, -14.568]], "lowest_form": ["B 0.00 0.00 0.00", "O 0.00 -0.98 -0.86", "Si 1.73 0.74 0.54", "Si -1.73 0.74 0.54", "N 2.84 -0.42 -0.17", "N -2.84 -0.42 -0.17", "N 2.02 2.30 -0.19", "N -2.02 2.30 -0.19", "N 2.04 0.96 2.25", "N -2.04 0.96 2.25", "O 0.00 2.71 -2.06", "N 2.00 0.93 -2.61", "N -2.00 0.93 -2.61", "Si 1.59 2.42 -1.84", "Si -1.59 2.42 -1.84", "Si 2.94 -0.32 -1.87", "Si -2.94 -0.32 -1.87", "Si 2.95 -1.98 0.55", "Si -2.95 -1.98 0.55", "N 1.96 -3.18 -0.20", "N -1.96 -3.18 -0.20", "O 0.00 -2.99 -2.32", "N 2.52 -1.81 2.23", "N -2.52 -1.81 2.23", "O 0.00 2.72 2.73", "O 0.00 -2.71 2.75", "Si 1.55 -3.03 -1.87", "Si -1.55 -3.03 -1.87", "N 2.51 -1.81 -2.62", "N -2.51 -1.81 -2.62", "Si 1.58 2.44 2.98", "Si -1.58 2.44 2.98", "Si 2.90 -0.31 3.00", "Si -2.90 -0.31 3.00"], "highest_saddle": ["B 0.00 0.00 0.00", "N 1.68 1.08 -0.03", "N 1.20 -1.64 0.07", "Si 0.50 -1.18 -1.59", "Si 2.07 -0.40 0.86", "Si 0.62 2.24 0.78", "O -0.94 2.43 0.40", "O -1.00 -1.31 -2.31", "Si 2.03 1.28 -1.72", "N 1.68 -0.21 -2.47", "N 1.76 -0.27 2.55", "N -2.82 -1.59 -0.05", "Si 0.70 -3.10 0.80", "O -0.85 -1.12 3.02", "Si -2.50 -1.47 -1.75", "O -0.87 -3.38 0.52", "N -3.39 1.17 -0.01", "Si -2.51 2.45 0.73", "Si 0.72 -1.46 3.23", "N 1.02 2.46 2.46", "N 1.05 2.51 -2.42", "O 3.63 -0.68 0.55", "Si -3.72 -0.35 0.74", "N 1.01 -2.87 -2.36", "N 1.14 3.79 0.02", "Si -2.45 -3.08 0.73", "Si 2.01 1.28 3.24", "N 1.03 -2.99 2.49", "N -3.35 -0.21 2.42", "N -3.45 -0.20 -2.43", "Si -2.43 -1.44 3.19", "Si -3.77 1.32 -1.68", "Si 0.68 4.00 -1.62", "O 3.60 1.67 -1.95"]}, "warnings_in_any_run_including_those_set_aside": {"cutoff_below_recommended": "The cutoff of 420 eV is below the recommended 500 eV.", "neb_end_point": "The last end point is at least 1.405 eV higher than another geometry on the same side of the energy maximum, so the barrier from this end point is underestimated.", "barrier_in_doubt": "The path is highest at an end point, so it has no barrier, to the accuracy of force_tolerance.", "lost_moment": "An atom or the cell lost its initial magnetic moment."}, "run_times": ["a first look at one charge, with several r²SCAN relaxations side by side, in our DFT code (81 atoms): 226 s on 16 vCPUs (AMD EPYC).", "a stretch of the search, which is many r²SCAN relaxations and elastic bands, in our DFT code, 5 runs (81 to 241 atoms): 1,206 to 6,338 s each on 16 vCPUs (AMD EPYC).", "r²SCAN single point, in our DFT code, 2 runs (81 atoms): 11 to 12 s each on 16 vCPUs (AMD EPYC).", "r²SCAN single point, at the higher cutoff and on the finer mesh, in our DFT code, 3 runs (241 atoms): 33 to 48 s each on 16 vCPUs (AMD EPYC).", "relaxations in r²SCAN and then in HSE06, in our DFT code (81 atoms): 67 s on 16 vCPUs (AMD EPYC).", "elastic bands in r²SCAN and then in HSE06, with their ends' relaxations, in our DFT code, 2 runs (81 atoms): 180 to 421 s each on 16 vCPUs (AMD EPYC).", "HSE06 single point, in our DFT code (81 atoms): 36 s on 16 vCPUs (AMD EPYC).", "r²SCAN single points that test a closed shell against spin-polarised states, in our DFT code (241 atoms): 188 s on 16 vCPUs (AMD EPYC).", "r²SCAN and HSE06 single points that test a closed shell against spin-polarised states, in our DFT code, 2 runs (81 atoms): 190 to 237 s each on 16 vCPUs (AMD EPYC)."]}